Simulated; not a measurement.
{"formula": "KOsOCl4", "space_group": "C2/m", "property": "band gap", "method": {"name": "HSE06, without phonons or spin–orbit coupling", "program": "dft", "known_error": "In our one test on a magnet of a 4d or 5d metal HSE06's gap was about 2 eV wider than the measured one, and in 44 magnetic insulators of 3d metals it missed by 0.7 eV on average."}, "notes": ["Whether the gap is direct is judged in the zone of the magnetic cell, which is twice as large as the crystal's primitive cell and folds its bands.", "Spin–orbit coupling, which is left out, may change this gap.", "The remaining notes are on the crystal's structure and ground state.", "The magnetic orders were compared without spin–orbit coupling, which is strong on Os, and can change which is lowest.", "r²SCAN+rVV10 can choose the wrong magnetic order, or give one to a crystal that really has none."], "values": {"band_gap_eV": 1.53, "gap_type": "indirect, but nearly direct", "least_direct_gap_eV": 1.54, "band_gap_with_spin_orbit_eV": null}, "structure": {"cell": {"a": 12.131, "b": 3.736, "c": 7.149, "beta": 108.06}, "sites": [["K", "2a", 0, 0, 0], ["Os", "2d", 0, 0.5, 0.5], ["O", "2c", 0, 0, 0.5], ["Cl", "4i", 0.3539, 0, 0.1947], ["Cl", "4i", 0.3599, 0, 0.6613]], "relaxed_in": "r²SCAN+rVV10", "starting_structure": "a calculated one from the Open Quantum Materials Database"}, "ground_state": {"method": "r²SCAN+rVV10", "program": "dft", "energy_above_hull_meV_per_atom": 0, "band_gap_eV": 0.46, "band_gap_with_spin_orbit_eV": 0.37, "magnetic_order": "antiferromagnetic"}, "notes_on_the_results": {"notes": ["HSE06 with spin–orbit coupling isn't set up here for magnets. The change that the coupling makes in r²SCAN+rVV10 would leave a gap of 1.44 eV, but what it does to this partly filled shell there needn't hold in HSE06."]}, "run_times": {"this_property": ["HSE06 single point with band energies (14 atoms, 36 k-points, bands at 7 k-points, spin-polarised): 47 s on 16 vCPUs (Intel Xeon)."]}}